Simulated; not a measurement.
{"material": "amorphous As₁₇Ag₁₀S₇₃", "nominal_atomic_percent": {"Ag": 10.0, "As": 17.0, "S": 73.0}, "how_its_cells_were_made": "The learned potential PET-MAD-S 1.6 cooled 6 melts of about 100 atoms (starting temperature 1100 to 1200 K) at 12 to 13 K/ps, under 1 GPa and with its pressure corrected to DFT's, to 45% of their starting temperature, and then to 300 K in a few ps. VASP, in r²SCAN+rVV10 without spin, then relaxed each glass's atoms and volume at 0 K. The melts were cooled under a load, which was chosen to bring six trial glasses near their measured densities. So fast a quench leaves more disorder than a real glass has, and the composition may really crystallise or unmix.", "cell": "Number 5 of 6. One cell's values scatter about the glass's.", "atoms_in_the_cell": {"Ag": 10, "As": 16, "S": 71}, "structure": {"method": "A learned potential's quench, last relaxed in r²SCAN+rVV10 by our DFT code.", "cubic_cell_side_angstrom": 13.264, "positions_angstrom": {"Ag": [[8.21, 9.82, 3.04], [13.22, 0.76, 10.83], [0.31, 4.72, 10.09], [10.12, 9.78, 0.65], [5.8, 0.28, 10.39], [4.85, 11.32, 1.81], [7.01, 7.71, 1.04], [8.37, 12.18, 13.19], [10.82, 5.73, 9.98], [10.94, 2.95, 7.51]], "As": [[12.58, 13.11, 5.58], [12.64, 10.48, 3.04], [3.1, 1.37, 4.87], [2.2, 9.3, 7.54], [8.66, 6.79, 6.99], [3.48, 9.23, 2.67], [8.86, 2.66, 3.43], [9.56, 9.38, 9.67], [8.09, 3.83, 9.38], [12.15, 7.4, 7.6], [6.71, 10.5, 7.66], [1.0, 13.11, 1.3], [9.79, 6.13, 2.8], [2.49, 12.52, 8.62], [3.07, 4.52, 3.11], [9.06, 0.33, 5.83]], "S": [[4.46, 11.82, 9.26], [3.21, 0.44, 0.96], [3.26, 12.93, 12.32], [4.37, 1.74, 6.8], [5.79, 8.39, 8.14], [4.55, 3.31, 10.86], [4.98, 3.64, 6.77], [7.27, 3.76, 2.18], [6.58, 5.77, 12.62], [9.93, 13.2, 11.63], [11.58, 3.41, 1.36], [3.28, 8.09, 5.91], [7.25, 2.59, 12.32], [11.23, 7.4, 4.08], [2.91, 2.38, 10.14], [8.45, 3.35, 0.52], [11.4, 2.94, 12.64], [0.43, 1.43, 2.85], [9.86, 6.42, 12.49], [6.01, 10.13, 4.64], [10.97, 1.57, 5.35], [6.03, 12.16, 4.82], [2.31, 11.37, 6.63], [11.57, 11.53, 1.41], [8.79, 8.14, 12.61], [1.84, 8.78, 1.11], [6.68, 10.26, 0.16], [8.88, 0.54, 8.19], [6.58, 0.72, 12.73], [12.13, 8.78, 12.66], [9.76, 4.52, 4.4], [1.3, 2.75, 5.4], [1.21, 6.86, 1.54], [11.45, 0.77, 12.63], [4.76, 5.3, 10.01], [11.41, 11.38, 4.81], [12.76, 1.3, 8.39], [1.8, 5.5, 0.16], [4.31, 2.67, 3.48], [10.19, 10.1, 7.63], [13.01, 6.99, 9.62], [3.09, 4.78, 7.16], [1.46, 10.96, 10.05], [7.63, 1.96, 5.23], [3.53, 10.86, 12.69], [8.55, 9.69, 6.46], [12.03, 12.77, 7.76], [12.89, 11.59, 10.54], [11.84, 6.9, 13.1], [4.71, 7.31, 2.11], [4.93, 6.44, 11.68], [8.75, 7.24, 9.22], [12.76, 5.51, 6.39], [8.66, 4.45, 7.27], [0.08, 9.16, 6.8], [0.31, 3.21, 1.84], [6.52, 12.87, 2.91], [1.32, 11.73, 3.06], [8.46, 12.18, 2.56], [1.23, 2.86, 11.28], [1.79, 3.28, 7.34], [6.37, 7.12, 6.68], [8.07, 7.42, 3.39], [3.49, 4.51, 0.88], [5.26, 10.16, 11.91], [10.2, 3.33, 9.89], [12.89, 6.27, 4.49], [7.7, 10.61, 9.76], [2.14, 8.34, 4.26], [7.29, 1.7, 8.69], [4.82, 6.0, 3.64]]}}, "density": {"method": "The volume that VASP's r²SCAN+rVV10 gave after the learned potential's quench.", "known_error": "It was about 4% under the measured density in 32 chalcogenide glasses and films.", "g_per_cm3": 3.24}, "thermal_conductivity": {"method": "Calculated by the harmonic theory of Allen and Feldman, in r²SCAN+rVV10 without spin, by our plane-wave PAW DFT code. That relaxed the cell's atoms again at its volume, to 0.003 eV/Å, and found its force constants by perturbation theory, at 420 eV and Γ. They were interpolated to 4×4×4 wavevectors. The long-ranged forces of the Born charges are left out in this cell, where the filled and empty levels at that k-point, which may be a defect's, lie within 0.5 eV, and the levels there are smeared by 0.05 eV. A mode's diffusivity sums its couplings to the others by the heat flux, and we gave that sum's delta function a Gaussian's standard deviation of 0.57 meV, which is four spacings of the lower half of the modes. The modes have Bose–Einstein statistics, and the structure is frozen at every temperature. Anharmonicity, the long free paths of sound waves, any electrons' heat and a film's interfaces are left out.", "known_error": "It usually reads low, and it failed its check on changes. For about 35 chalcogenide glasses and films at room temperature, it gave a median of about 0.75 of the measured value, and 0.6 to 1.15 for eight in ten. Most bulk selenides read about 0.7, as did Ge₂Sb₂Te₅, the best-measured film, while one laboratory's films and two Te-rich glasses mostly read high. It followed the changes among bulk Ge–Ga–Se glasses, but among like tellurides it did worse than assuming none. Other temperatures are unchecked, and many such glasses soften or crystallise below 600 K.", "at_300_k_w_per_m_k": 0.184, "along_x_y_and_z_at_300_k_w_per_m_k": [0.196, 0.174, 0.182], "by_temperature_w_per_m_k": {"100 K": 0.163, "150 K": 0.175, "200 K": 0.18, "250 K": 0.183, "300 K": 0.184, "400 K": 0.186, "500 K": 0.187, "600 K": 0.187}}, "run_times": ["r²SCAN+rVV10 relaxation, perturbation theory and Allen–Feldman sums in our DFT code (97 atoms): 769 s on 16 vCPUs (AMD EPYC)."]}